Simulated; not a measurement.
{"material": "monolayer ZrS₂ on Ni(111)", "family": "contacts to monolayer semiconductors", "design": {"channel": "ZrS2", "contact": "Ni", "face": null}, "system": "monolayer ZrS₂ on Ni(111)", "channel": "ZrS₂", "contact": "Ni", "contact_structure": "fcc", "contact_face": "(111)", "method": "One unstrained sheet on a slab of the contact, relaxed in r²SCAN+rVV10 by our DFT code, with 0.1 eV of Gaussian smearing, from a structure that the learned potential PET-MAD had chosen and relaxed. The free sheet's HSE06 band edges, with spin–orbit shifts from r²SCAN in VASP, are placed by the electrostatic potential at the sheet's innermost atoms. The values are the cells' weighted mean.", "check_against_measurements": {"summary": "Against published spectra of 18 monolayers on clean conductors (such as those of Bruix et al.), hole barriers were 0.20 eV off (root mean square, and 0.64 at worst), and the change from one channel to another 0.13 eV off, while three monolayer transistors' electron barriers (Xing et al. and Liu et al.) were 0.16 to 0.63 eV under the calculated ones. The change from one contact to another is much less sure: in those spectra it was 0.23 eV off, no better than predicting no change (0.20), and in devices, mostly of thicker flakes that were calculated as one sheet, it was 0.34 eV off against 0.42, a gain that rests on one laboratory's series, with only 5 of 14 large calculated changes measured at half their size or more. One more measured contact gave no result, as its relaxation didn't settle. A later comparison, with one spectrum each of MoSSe, WSSe, PtTe₂, phosphorene, arsenene and PbI₂ (such as that of Sakano et al.), was worse: their hole barriers were 0.38 eV off (0.73 for phosphorene), and a change of channel 0.41 eV, against 0.73 for predicting none. Beyond those, only the dichalcogenides of Mo and W, PtSe₂, InSe and GaSe were compared. The other properties, the metallic compounds and most of the other contacts weren't.", "properties": {"electron barrier": {"bar": "missed, with an error of 0.23 eV in a change of contact in spectra, against 0.20 for predicting no change, though it met the bar in devices and, over all the spectra, for a change of channel", "least_change_taken_as_resolved": "0.45 eV"}, "hole barrier": {"bar": "missed, with an error of 0.23 eV in a change of contact in spectra, against 0.20 for predicting no change, though it met the bar in devices and, over all the spectra, for a change of channel", "least_change_taken_as_resolved": "0.45 eV"}}, "failed": {"a barrier's change between two contacts, against spectra": "an error in a change of 0.23 eV, against a bar of 0.40 and 0.20 for predicting no change, though it beat that against devices"}}, "limits": "This is an ideal, clean and static contact to an undoped sheet, unlike a metal that is evaporated straight onto one. The free sheet's edges are moved rigidly, which leaves out the contact's screening of the gap and the mixing of their states. Barriers read from transistors can be far lower. Only Fe, Co and Ni have spin, and no charge density wave is looked for. The sheet can shift one thin slab's work function by up to about 0.3 eV.", "caution": "Some of these results are doubtful; see the notes after them.", "definitions": "The electron barrier is the sheet's conduction edge less the Fermi level, and the hole barrier the Fermi level less its valence edge. The spacing is between the two facing planes of atoms. The work of separation parts the two without letting either relax.", "free_sheet": {"lattice_A": [3.678, 3.678], "ionisation_energy_eV": 7.059, "electron_affinity_eV": 5.073}, "values": {"electron_barrier_eV": 0.45, "hole_barrier_eV": 1.536, "work_function_of_slab_underside_eV": 4.981, "vacuum_level_change_on_adding_sheet_eV": 0.222, "rigid_work_of_separation_J_per_m2": 1.633, "spacing_between_outer_planes_A": 1.86}, "cells": [{"contact_thickness": "5 planes", "contact_strains": [0.0005, 0.0005], "area_A2": 46.86, "weight": 0.5, "values": {"electron_barrier_eV": 0.435, "hole_barrier_eV": 1.551, "work_function_of_slab_underside_eV": 4.976, "vacuum_level_change_on_adding_sheet_eV": 0.236, "rigid_work_of_separation_J_per_m2": 1.584, "spacing_between_outer_planes_A": 1.885}, "largest_force_eV_per_A": 0.021, "structure_from_learned_potential": {"cell_A": [[7.356, 0.0, 0.0], [-3.678, 6.371, 0.0], [0.0, 0.0, 26.699]], "symbols": ["Zr", "S", "S", "Zr", "S", "S", "Zr", "S", "S", "Zr", "S", "S", "Ni", "Ni", "Ni", "Ni", "Ni", "Ni", "Ni", "Ni", "Ni", "Ni", "Ni", "Ni", "Ni", "Ni", "Ni", "Ni", "Ni", "Ni", "Ni", "Ni", "Ni", "Ni", "Ni", "Ni", "Ni", "Ni", "Ni", "Ni", "Ni", "Ni", "Ni", "Ni", "Ni", "Ni", "Ni", "Ni", "Ni", "Ni", "Ni", "Ni", "Ni", "Ni", "Ni", "Ni", "Ni"], "positions_A": [[3.038, 2.493, 18.295], [3.223, 4.691, 19.485], [4.899, 3.27, 16.702], [1.228, 5.632, 18.287], [1.23, 7.785, 19.699], [2.831, 6.857, 16.699], [6.776, 2.495, 18.28], [6.588, 4.689, 19.479], [8.587, 3.538, 16.687], [4.904, 5.661, 17.609], [4.903, 7.604, 19.482], [6.974, 6.859, 16.702], [4.905, -0.014, 15.042], [3.666, 2.13, 15.045], [2.417, -0.02, 14.899], [2.451, 4.247, 14.945], [1.226, 2.125, 14.945], [0.036, -0.02, 14.898], [0.001, 4.247, 14.946], [6.144, 2.131, 15.045], [4.905, 4.287, 14.899], [2.452, 5.663, 12.95], [4.904, 1.416, 12.95], [0.0, 5.663, 12.95], [3.678, 3.539, 12.95], [2.452, 1.416, 12.95], [-2.452, 5.663, 12.95], [1.226, 3.539, 12.95], [0.0, 1.416, 12.95], [-1.226, 3.539, 12.95], [3.678, 4.955, 10.953], [6.13, 0.708, 10.953], [1.226, 4.955, 10.953], [4.904, 2.831, 10.953], [3.678, 0.708, 10.953], [-1.226, 4.955, 10.953], [2.452, 2.831, 10.953], [1.226, 0.708, 10.953], [0.0, 2.831, 10.953], [-2.452, 4.247, 8.969], [-3.678, 6.371, 8.969], [2.452, 4.247, 8.969], [-1.226, 2.124, 8.969], [4.904, 0.0, 8.969], [0.0, 4.247, 8.969], [3.678, 2.124, 8.969], [2.452, 0.0, 8.969], [1.226, 2.124, 8.969], [-1.226, 3.539, 7.0], [-2.452, 5.663, 7.0], [3.678, 3.539, 7.0], [0.0, 1.416, 7.0], [2.452, 5.663, 7.0], [1.226, 3.539, 7.0], [4.904, 1.416, 7.0], [0.0, 5.663, 7.0], [2.452, 1.416, 7.0]]}, "structure_after_dft": {"cell_A": [[7.356, 0.0, 0.0], [-3.678, 6.371, 0.0], [0.0, 0.0, 26.699]], "symbols": ["Zr", "S", "S", "Zr", "S", "S", "Zr", "S", "S", "Zr", "S", "S", "Ni", "Ni", "Ni", "Ni", "Ni", "Ni", "Ni", "Ni", "Ni", "Ni", "Ni", "Ni", "Ni", "Ni", "Ni", "Ni", "Ni", "Ni", "Ni", "Ni", "Ni", "Ni", "Ni", "Ni", "Ni", "Ni", "Ni", "Ni", "Ni", "Ni", "Ni", "Ni", "Ni", "Ni", "Ni", "Ni", "Ni", "Ni", "Ni", "Ni", "Ni", "Ni", "Ni", "Ni", "Ni"], "positions_A": [[3.069, 2.481, 18.428], [3.176, 4.667, 19.658], [4.908, 3.334, 16.821], [1.23, 5.667, 18.427], [1.23, 7.79, 19.848], [2.888, 6.833, 16.82], [6.748, 2.481, 18.426], [6.641, 4.666, 19.658], [8.587, 3.543, 16.799], [4.908, 5.667, 17.903], [4.908, 7.667, 19.658], [6.929, 6.833, 16.818], [4.904, -0.014, 14.964], [3.666, 2.13, 14.965], [2.432, -0.012, 14.921], [2.44, 4.24, 14.904], [1.226, 2.137, 14.903], [0.02, -0.011, 14.921], [0.012, 4.24, 14.904], [6.143, 2.131, 14.966], [4.904, 4.27, 14.92], [2.452, 5.663, 12.93], [4.904, 1.416, 12.93], [0.0, 5.663, 12.93], [3.678, 3.539, 12.93], [2.452, 1.416, 12.93], [-2.452, 5.663, 12.93], [1.226, 3.539, 12.93], [0.0, 1.416, 12.93], [-1.226, 3.539, 12.93], [3.678, 4.955, 10.929], [6.13, 0.708, 10.929], [1.226, 4.955, 10.929], [4.904, 2.831, 10.929], [3.678, 0.708, 10.929], [-1.226, 4.955, 10.929], [2.452, 2.831, 10.929], [1.226, 0.708, 10.929], [0.0, 2.831, 10.929], [-2.452, 4.247, 8.928], [-3.678, 6.371, 8.928], [2.452, 4.247, 8.928], [-1.226, 2.124, 8.928], [4.904, 0.0, 8.928], [0.0, 4.247, 8.928], [3.678, 2.124, 8.928], [2.452, 0.0, 8.928], [1.226, 2.124, 8.928], [-1.226, 3.539, 6.949], [-2.452, 5.663, 6.949], [3.678, 3.539, 6.949], [0.0, 1.416, 6.949], [2.452, 5.663, 6.949], [1.226, 3.539, 6.949], [4.904, 1.416, 6.949], [0.0, 5.663, 6.949], [2.452, 1.416, 6.949]]}}, {"contact_thickness": "6 planes", "contact_strains": [0.0005, 0.0005], "area_A2": 46.86, "weight": 0.5, "values": {"electron_barrier_eV": 0.466, "hole_barrier_eV": 1.52, "work_function_of_slab_underside_eV": 4.986, "vacuum_level_change_on_adding_sheet_eV": 0.209, "rigid_work_of_separation_J_per_m2": 1.682, "spacing_between_outer_planes_A": 1.836}, "largest_force_eV_per_A": 0.011, "structure_from_learned_potential": {"cell_A": [[7.356, 0.0, 0.0], [-3.678, 6.371, 0.0], [0.0, 0.0, 28.692]], "symbols": ["Zr", "S", "S", "Zr", "S", "S", "Zr", "S", "S", "Zr", "S", "S", "Ni", "Ni", "Ni", "Ni", "Ni", "Ni", "Ni", "Ni", "Ni", "Ni", "Ni", "Ni", "Ni", "Ni", "Ni", "Ni", "Ni", "Ni", "Ni", "Ni", "Ni", "Ni", "Ni", "Ni", "Ni", "Ni", "Ni", "Ni", "Ni", "Ni", "Ni", "Ni", "Ni", "Ni", "Ni", "Ni", "Ni", "Ni", "Ni", "Ni", "Ni", "Ni", "Ni", "Ni", "Ni", "Ni", "Ni", "Ni", "Ni", "Ni", "Ni", "Ni", "Ni", "Ni"], "positions_A": [[-0.002, 5.662, 19.603], [-0.005, 7.606, 21.478], [2.065, 6.864, 18.697], [-1.807, 8.868, 20.271], [-1.996, 11.062, 21.469], [0.007, 9.906, 18.679], [3.678, 5.632, 20.273], [3.684, 7.784, 21.692], [5.282, 6.86, 18.69], [1.812, 8.863, 20.297], [1.992, 11.065, 21.479], [3.668, 9.642, 18.697], [4.869, -0.02, 16.892], [3.678, 2.125, 16.936], [2.488, -0.02, 16.891], [2.454, 4.247, 16.94], [1.24, 2.13, 17.04], [-0.0, -0.015, 17.038], [0.001, 4.286, 16.893], [6.118, 2.13, 17.034], [4.903, 4.248, 16.937], [2.452, 5.663, 14.944], [4.904, 1.416, 14.944], [0.0, 5.663, 14.944], [3.678, 3.539, 14.944], [2.452, 1.416, 14.944], [-2.452, 5.663, 14.944], [1.226, 3.539, 14.944], [0.0, 1.416, 14.944], [-1.226, 3.539, 14.944], [3.678, 4.955, 12.948], [6.13, 0.708, 12.948], [1.226, 4.955, 12.948], [4.904, 2.831, 12.948], [3.678, 0.708, 12.948], [-1.226, 4.955, 12.948], [2.452, 2.831, 12.948], [1.226, 0.708, 12.948], [0.0, 2.831, 12.948], [-2.452, 4.247, 10.953], [-3.678, 6.371, 10.953], [2.452, 4.247, 10.953], [-1.226, 2.124, 10.953], [4.904, 0.0, 10.953], [0.0, 4.247, 10.953], [3.678, 2.124, 10.953], [2.452, 0.0, 10.953], [1.226, 2.124, 10.953], [-1.226, 3.539, 8.969], [-2.452, 5.663, 8.969], [3.678, 3.539, 8.969], [0.0, 1.416, 8.969], [2.452, 5.663, 8.969], [1.226, 3.539, 8.969], [4.904, 1.416, 8.969], [0.0, 5.663, 8.969], [2.452, 1.416, 8.969], [0.0, 2.831, 7.0], [-1.226, 4.955, 7.0], [4.904, 2.831, 7.0], [1.226, 0.708, 7.0], [3.678, 4.955, 7.0], [2.452, 2.831, 7.0], [6.13, 0.708, 7.0], [1.226, 4.955, 7.0], [3.678, 0.708, 7.0]]}, "structure_after_dft": {"cell_A": [[7.356, 0.0, 0.0], [-3.678, 6.371, 0.0], [0.0, 0.0, 28.692]], "symbols": ["Zr", "S", "S", "Zr", "S", "S", "Zr", "S", "S", "Zr", "S", "S", "Ni", "Ni", "Ni", "Ni", "Ni", "Ni", "Ni", "Ni", "Ni", "Ni", "Ni", "Ni", "Ni", "Ni", "Ni", "Ni", "Ni", "Ni", "Ni", "Ni", "Ni", "Ni", "Ni", "Ni", "Ni", "Ni", "Ni", "Ni", "Ni", "Ni", "Ni", "Ni", "Ni", "Ni", "Ni", "Ni", "Ni", "Ni", "Ni", "Ni", "Ni", "Ni", "Ni", "Ni", "Ni", "Ni", "Ni", "Ni", "Ni", "Ni", "Ni", "Ni", "Ni", "Ni"], "positions_A": [[0.006, 5.667, 19.783], [0.006, 7.645, 21.59], [2.053, 6.85, 18.781], [-1.834, 8.853, 20.396], [-1.961, 11.05, 21.59], [0.006, 9.916, 18.77], [3.684, 5.671, 20.398], [3.685, 7.792, 21.824], [5.314, 6.85, 18.783], [1.846, 8.852, 20.397], [1.972, 11.05, 21.59], [3.683, 9.674, 18.784], [4.878, -0.014, 16.916], [3.678, 2.138, 16.915], [2.48, -0.015, 16.915], [2.464, 4.241, 16.914], [1.243, 2.134, 17.002], [0.001, -0.018, 17.002], [0.0, 4.279, 16.915], [6.115, 2.134, 17.002], [4.893, 4.241, 16.914], [2.452, 5.663, 14.938], [4.904, 1.416, 14.938], [0.0, 5.663, 14.938], [3.678, 3.539, 14.938], [2.452, 1.416, 14.938], [-2.452, 5.663, 14.938], [1.226, 3.539, 14.938], [0.0, 1.416, 14.938], [-1.226, 3.539, 14.938], [3.678, 4.955, 12.945], [6.13, 0.708, 12.945], [1.226, 4.955, 12.945], [4.904, 2.831, 12.945], [3.678, 0.708, 12.945], [-1.226, 4.955, 12.945], [2.452, 2.831, 12.945], [1.226, 0.708, 12.945], [0.0, 2.831, 12.945], [-2.452, 4.247, 10.94], [-3.678, 6.371, 10.94], [2.452, 4.247, 10.94], [-1.226, 2.124, 10.94], [4.904, 0.0, 10.94], [0.0, 4.247, 10.94], [3.678, 2.124, 10.94], [2.452, 0.0, 10.94], [1.226, 2.124, 10.94], [-1.226, 3.539, 8.941], [-2.452, 5.663, 8.941], [3.678, 3.539, 8.941], [0.0, 1.416, 8.941], [2.452, 5.663, 8.941], [1.226, 3.539, 8.941], [4.904, 1.416, 8.941], [0.0, 5.663, 8.941], [2.452, 1.416, 8.941], [0.0, 2.831, 6.963], [-1.226, 4.955, 6.963], [4.904, 2.831, 6.963], [1.226, 0.708, 6.963], [3.678, 4.955, 6.963], [2.452, 2.831, 6.963], [6.13, 0.708, 6.963], [1.226, 4.955, 6.963], [3.678, 0.708, 6.963]]}}], "notes_on_the_results": {"notes": ["the sheet is chemically bound, by over 1 J/m², so mixed states may lie in its gap, and the barriers only say where the free sheet's edges would lie"]}, "run_times": ["starting structure from the learned potential PET-MAD, 2 runs (57 to 66 atoms): 44 to 63 s each on 16 vCPUs (Intel Xeon).", "r²SCAN+rVV10 relaxation in our DFT code, 2 runs (57 to 66 atoms): 474 to 1,016 s each on 60 vCPUs (AMD EPYC).", "r²SCAN+rVV10 single point in our DFT code, 2 runs (57 to 66 atoms): 1,417 to 2,315 s each on 60 vCPUs (AMD EPYC).", "r²SCAN+rVV10 single points on the whole and its two parts in our DFT code, 2 runs (57 to 66 atoms): 409 to 677 s each on 60 vCPUs (AMD EPYC)."]}